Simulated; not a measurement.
{"step": "Rh(acac)* + H* → Rh* + Hacac*", "abbreviations": {"Hacac": "acetylacetone (enol), C5H8O2", "acac": "acetylacetonate, C5H7O2"}, "face": "Rh(111)", "about": "Part of a network of reactions for the thermal atomic layer deposition of Rh on itself. The slab was cut from the crystal at rev-vdW-DF2's lattice (a = 3.811 Å), and is 6.6 Å thick, with its lowest 50% of atoms held. In rev-vdW-DF2's tests of this slab with Cl, CO and an adatom, a finer k-mesh than the energies' moved an energy of adsorption by up to 0.01 eV (0.6%), a wider cell (where the site was the same) by 0.04 eV (2.1%), and more held layers by 0.06 eV (3.0%), where the percentages are of those energies' mean size. The clean slab has no moment in rev-vdW-DF2, but r²SCAN+rVV10 has a magnetic state that is 3 meV an atom lower, which isn't used.", "method": "Plane-wave PAW DFT in our DFT code. rev-vdW-DF2 made the structures and vibrations, from starts that learned potentials proposed, and r²SCAN+rVV10, optB88-vdW and RPBE are single points on those structures. optB88-vdW is close kin to rev-vdW-DF2, so their agreement shows little, and RPBE has no dispersion, so it binds large fragments too weakly. A star marks what is adsorbed. Each fragment is alone in its cell on a clean face, where a film that grows is crowded and rough. Energies are electronic, with no zero-point energy unless they say so. The slab is Rh64, with its lowest 32 atoms held, in a cell of 1.01 nm² by 25 Å, with a dipole correction. Its k-mesh is 2×2 shifted for structures and 3×3 shifted for energies, which are extrapolated from a Gaussian smearing of 0.2 eV. Each energy had a search for lower electronic states. rev-vdW-DF2's also tested for a magnet, and the other methods have spin only where it found one. Wavenumbers are with the slab held still, so by the reduced mass the stretch of a bond to one of its atoms is too low, by up to about half where that atom is much the lighter. Reactants and products are each at their lowest found, and apart, from runs that aren't among those timed here. Atoms count as bonded within 1.22 times the sum of their covalent radii plus 0.1 Å, and hollows of different stacking aren't told apart.", "search": "The learned potential PET-MAD began 32 scans, and refined the lowest. Another learned potential climbed from 32 copies of the lowest tops. DFT tried 4 of the lowest paths, and a lower one may exist. Moves between sites and conformers are taken to be faster than the step. One calculator jumped between all these structures, which is the likely cause of any warning on its trajectory's energy.", "known_errors": ["Against 15 barriers of small molecules on Ru, Rh, Ir and NiAl, derived from measurements (three are those of functionals that match molecular beams, one of them RPBE), the mean absolute error was 0.41 eV (46% of the mean size) in rev-vdW-DF2, 0.50 (55%) in r²SCAN+rVV10, 0.35 (39%) in optB88-vdW and 0.16 (18%) in RPBE. On average rev-vdW-DF2 put the 7 from the gas 0.56 eV (77%) too low, the 5 splittings on the surface 0.29 eV (31%) too low and the 3 recombinations 0.28 eV (22%) too high. In rev-vdW-DF2, 29 differences between them of over 0.2 eV (0.87 on average) were 58% off, and 86% had the right sign. So rev-vdW-DF2 missed our pass mark (0.2 eV and 25%, with differences under 50% off and 85% right in sign). RPBE met it. Trends between faces are barely tested. No measured case had a halogen, a precursor or a large ligand, or was on Mo or a silicide.", "In all 26 whole reactions that were checked against tabulated enthalpies (of metal halides, carbonyls and RuO₄), all four methods put the way from the gaseous precursor to the film too far uphill, by a mean 1.6 to 1.9 eV a molecule (47% to 57% of the mean size). Their spread doesn't show this error, and how it's shared among the steps is unknown.", "A random 162 steps were searched again on PET-MAD alone, about three times as hard and from another seed. In rev-vdW-DF2 its top was over 0.1 eV lower (about 14% of a typical barrier) in 24, and that much higher in 11. Only 10 of the lower ones were converged saddles that lead to the products, and those were at most 0.5 eV lower.", "As a test of the program alone, VASP made r²SCAN+rVV10 single points on the same structures for 1099 steps of smaller fragments without spin. Its barriers differed from our DFT code's by a mean 0.004 eV (0.6% of their mean size), and by at most 0.03."], "outcome": "The top is a saddle that was converged on DFT's forces, with a negative curvature along its mode. DFT relaxations from its two sides gave the structures before and after it. Those could stop at 0.05 eV/Å, so either may be a shelf and no true minimum. It's the highest point of a path of several stages, not all of which DFT followed.", "top_above_the_reactants_eV": {"rev-vdW-DF2": 1.12, "r²SCAN+rVV10": 1.26, "optB88-vdW": 1.16, "RPBE": 1.36, "range": "0.24 eV, 20% of their mean size (0.14 eV without RPBE)"}, "reaction_energy_eV": {"rev-vdW-DF2": 0.25, "r²SCAN+rVV10": 0.26, "optB88-vdW": 0.34, "RPBE": 0.57, "range": "0.32 eV, 90% of their mean size (0.09 eV without RPBE)", "signs": "agree"}, "rates": {"about": "By transition-state theory, at kT/h over the highest in free energy of the top and the two sides, with no tunnelling, diffusion or count of equivalent paths. Where two fragments meet, a constant is per site, and is to be multiplied by both coverages. The adsorbate's atoms vibrate harmonically on a rigid slab, with imaginary modes and those under 50 cm⁻¹ raised to that, which understates the entropy of what is loosely bound.", "°C": [200, 300, 400], "forward": {"rev-vdW-DF2_zero_point_change_to_the_top_eV": -0.09, "rev-vdW-DF2_prefactor_over_the_top_at_300_°C_per_s": "3.0e+12", "log10_rate_constant_per_s": {"rev-vdW-DF2": [1.5, 3.5, 4.9], "r²SCAN+rVV10": [0.0, 2.3, 3.8], "optB88-vdW": [1.1, 3.1, 4.6], "RPBE": [-1.1, 1.3, 3.0], "range": [2.6, 2.2, 1.9], "range_without_RPBE": [1.5, 1.2, 1.1]}}, "backward": {"rev-vdW-DF2_zero_point_change_to_the_top_eV": -0.21, "rev-vdW-DF2_prefactor_over_the_top_at_300_°C_per_s": "7.3e+13", "log10_rate_constant_per_s": {"rev-vdW-DF2": [6.8, 8.1, 9.1], "r²SCAN+rVV10": [5.4, 6.9, 8.1], "optB88-vdW": [7.3, 8.5, 9.4], "RPBE": [7.6, 8.8, 9.6], "range": [2.2, 1.9, 1.5], "range_without_RPBE": [1.9, 1.6, 1.3]}}}, "in_rev-vdW-DF2": {"apart": {"Rh(acac)*": "Rh to 3 Rh; C to 1 Rh", "H*": "H to 3 Rh", "Rh*": "Rh to 3 Rh", "Hacac*": "C to 1 Rh (×3); O to 1 Rh (×2)"}, "along_the_path": {"before": {"eV_against_the_top_on_the_structures_mesh": -1.03, "parting_Rh1–O15_Å": 2.1, "forming_O7–H16_Å": 2.81, "bonded": "Rh to 3 Rh; C to 1 Rh; H to 3 Rh"}, "top": {"eV_against_the_top_on_the_structures_mesh": 0.0, "parting_Rh1–O15_Å": 2.03, "forming_O7–H16_Å": 1.41, "bonded": "Rh to 3 Rh; C to 1 Rh (×2); H to 1 Rh"}, "after": {"eV_against_the_top_on_the_structures_mesh": -0.75, "parting_Rh1–O15_Å": 1.99, "forming_O7–H16_Å": 0.98, "bonded": "Rh to 3 Rh; C to 1 Rh (×3)"}}, "at_the_top": {"bonds_to_the_slab_Å": {"Rh1–Rh(s)": [2.42, 2.56, 2.6], "C6–Rh(s)": [2.24], "C8–Rh(s)": [2.21], "H16–Rh(s)": [1.75]}, "own_bonds_Å": {"C2–C6": 1.52, "Rh1–O7": 2.23, "C6–O7": 1.37, "C6–C8": 1.48, "C8–C10": 1.45, "C10–C11": 1.51, "Rh1–O15": 2.03, "C10–O15": 1.28}, "bader_charge_e": 0.0, "bader_charges_e": {"Rh1": 0.43, "C2": 0.03, "C6": 0.49, "O7": -0.96, "C8": -0.1, "C10": 0.76, "C11": 0.01, "O15": -1.05}, "work_function_eV": {"clean": 5.43, "with_it": 4.68}, "d_band_centre_of_the_bonded_atoms_when_clean_eV": -1.77, "largest_move_of_a_slab_atom_Å": 0.15, "wavenumbers_cm-1": "1057i 41 57 79 84 137 138 165 172 178 207 238 255 268 325 384 419 458 517 560 598 639 794 851 897 917 960 973 986 996 1085 1169 1207 1332 1338 1346 1395 1403 1415 1417 1437 2896 2932 2976 2980 3000 3015 3030", "structure_Å": "Rh1 0.00 0.00 1.94; C2 2.90 -3.19 3.06; H3 3.88 -2.73 2.87; H4 2.66 -3.06 4.14; H5 2.96 -4.27 2.84; C6 1.82 -2.50 2.25; O7 1.84 -1.14 2.45; C8 0.50 -3.18 2.21; H9 0.61 -4.26 2.38; C10 -0.69 -2.65 2.84; C11 -1.71 -3.61 3.40; H12 -1.60 -4.61 2.96; H13 -1.56 -3.68 4.49; H14 -2.72 -3.24 3.21; O15 -0.91 -1.42 3.07; H16 2.80 -0.68 1.51; Rh(s) -1.64 -0.64 0.03; Rh(s) 1.10 -0.65 -0.12; Rh(s) -0.27 1.73 0.08; Rh(s) 2.41 -2.96 0.13; Rh(s) -0.28 -3.02 0.15; Rh(s) 3.77 -0.65 0.06"}}, "run_times": ["a search for a fragment's poses with the learned potential PET-MAD (79 atoms): 272 s on 16 vCPUs (AMD EPYC).", "a search for a step's saddles with the learned potential PET-MAD (80 atoms): 1,376 s on 16 vCPUs (AMD EPYC).", "rev-vdW-DF2 search for a saddle and its ends in our DFT code, with the learned potential PET-MAD choosing the steps, 2 runs (80 atoms): 616 to 885 s each on 16 vCPUs (AMD EPYC).", "rev-vdW-DF2 relaxation of a slab in our DFT code (64 atoms): 27 s on 16 vCPUs (AMD EPYC).", "rev-vdW-DF2 single point on a slab in our DFT code, with a search for lower electronic states, 3 runs (64 to 80 atoms): 18 to 278 s each on 16 vCPUs (AMD EPYC).", "r²SCAN+rVV10 single point on a slab in our DFT code, with a search for lower electronic states, 2 runs (64 to 80 atoms): 101 to 152 s each on 16 vCPUs (AMD EPYC).", "optB88-vdW single point on a slab in our DFT code, with a search for lower electronic states, 2 runs (64 to 80 atoms): 40 to 52 s each on 16 vCPUs (AMD EPYC).", "RPBE single point on a slab in our DFT code, with a search for lower electronic states, 2 runs (64 to 80 atoms): 29 to 47 s each on 16 vCPUs (AMD EPYC).", "searches for saddles and their ends with a learned potential, and not DFT (80 atoms): 26 s on one shared H100.", "rev-vdW-DF2 force constants of an adsorbate by finite differences in our DFT code, 3 runs (80 atoms): 383 to 548 s each on 16 vCPUs (AMD EPYC)."]}